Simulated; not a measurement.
{"material": "W(110) on Ti-ended Ti₂SnC(0001) (211 MAX structure)", "family": "metal films on conducting carbides and nitrides", "design": {"metal": "W(110)", "substrate": "Ti2SnC(0001):Ti"}, "interface": "W(110) on Ti-ended Ti₂SnC(0001) (211 MAX structure)", "metal_structure": "bcc", "model": "A clean film on a clean face, at 0 K. It is strained to a common cell with at least six of its atoms to a layer, and never to a smaller one or a multiple of that, even where the two lattices match, so it usually meets the face at many different sites. The work of adhesion is the work to part them, or twice the metal's surface energy if that is less. The contact angle follows from it by the Young–Dupré equation.", "method": "r²SCAN+rVV10 with PAW at 450 eV, in the DFT code. The learned potential PET-MAD searched for the face's reconstruction and the film's placing, and DFT relaxed the lowest that it found, with the ceramic's lower half held and the film's outer layers rigid. There is no dipole correction. Each material's crystal and surface energy, and an insulator's band edges, were calculated once beforehand, and aren't among this design's timed runs.", "check_against_measurements": {"summary": "The work of adhesion was compared with published wetting, mostly read at second hand (Samsonov 1980, Xiao 1996, Nicholas 1998, Frage 2002, and others). Nearly all is of liquid drops, whose works were divided by 0.78, the median ratio of the liquids' measured tensions to the calculated surface energies. Only six pairs on these crystals were scored, too few for a verdict. Changes between Ag, Cu, Co and Ni on TiN were 0.89 J/m² off, against 1.68 for predicting none. The one change of substrate was 2.7 J/m² off, against a single doubtful angle for Co on ZrN, so the least change is supported only for a change of metal. On TiN and TiC, Ag, Cu, Co and Sn came out 0.5 to 1.2 J/m² too high. Pairs that reacted in the laboratory or were disputed were left out, though some are allowed here, such as Co on TiC. The angle was not scored, and the height is unchecked. Those six are all on the rock salt structure. Two that were found later, Cu on Mo₂C and Ag on Ti₂SnC, were missed by 0.1 and 0.2 J/m². The second was calculated to wet fully, so its value is just twice silver's surface energy. The other structures are unchecked, as are films of Sb, Bi and compounds.", "properties": {"work of adhesion": {"bar": "missed, with an error in a change of 1.30 J/m² where at most 0.45 was allowed, on 4 independent changes where 8 were needed", "least_change_taken_as_resolved": "1.5 J/m²"}}}, "warnings": ["This face's ending names its highest atoms, or an ionic crystal's highest cation, which needn't make up its whole outer plane."], "work_of_adhesion_J_per_m2": 5.08, "work_to_part_J_per_m2": 5.08, "work_to_part_before_sides_relax_J_per_m2": 5.3, "work_to_part_by_PET_MAD_J_per_m2": 4.86, "given_back_as_sides_relax_J_per_m2": {"film": 0.11, "ceramic": 0.11}, "contact_angle_degrees": 73, "metal_surface_energy_J_per_m2": 3.91, "ceramic_surface_energy_mean_of_both_faces_J_per_m2": 2.21, "first_layer_above_highest_ceramic_atom_angstrom": 2.39, "first_layer_to_nearest_ceramic_atom": {"W–Ti": {"least_angstrom": 2.59, "mean_angstrom": 2.75, "film_atoms": 6, "film_atoms_near_the_least": 6, "near_means_within_angstrom": 0.35}, "W–C": {"least_angstrom": 3.64, "mean_angstrom": 3.76, "film_atoms": 6, "film_atoms_near_the_least": 6, "near_means_within_angstrom": 0.35}, "W–Sn": {"least_angstrom": 7.08, "mean_angstrom": 7.12, "film_atoms": 6, "film_atoms_near_the_least": 6, "near_means_within_angstrom": 0.35}}, "in_the_top_angstrom_of_a_cell_of_the_bare_face": "1 Ti", "area_angstrom2": 43.1, "film_principal_strains": [0.019, -0.0016], "angle_as_laid_between_film_shortest_in_plane_bond_and_face_shortest_repeat_degrees": 19.1, "k_mesh": [5, 3, 1], "crystals": ["Ti₂SnC is indexed in P63/mmc, with a = 3.156 Å, c = 13.692 Å, as DFT relaxed it. It started from the Materials Project's entry mp-3871, which PET-MAD relaxed first."], "structure_relaxed_by_PET_MAD": {"cell_angstrom": [[4.734, 2.733, 0.0], [-1.578, 8.2, 0.0], [0.0, 0.0, 31.787]], "elements": ["Ti", "Ti", "Ti", "Ti", "Ti", "C", "C", "C", "C", "C", "Ti", "Ti", "Ti", "Ti", "Ti", "Sn", "Sn", "Sn", "Sn", "Sn", "Ti", "Ti", "Ti", "Ti", "Ti", "C", "C", "C", "C", "C", "Ti", "Ti", "Ti", "Ti", "Ti", "Sn", "Sn", "Sn", "Sn", "Sn", "W", "W", "W", "W", "W", "W", "W", "W", "W", "W", "W", "W", "W", "W", "W", "W", "W", "W", "W", "W", "W", "W", "W", "W"], "positions_angstrom": [[-0.009, 3.54, 17.138], [1.571, 6.427, 17.176], [3.215, 9.194, 17.152], [0.026, 9.072, 17.196], [3.095, 3.658, 17.141], [0.012, 5.448, 16.034], [1.614, 8.221, 15.998], [-1.589, 8.221, 15.989], [1.568, 2.706, 15.98], [3.131, 5.467, 15.984], [1.562, 4.558, 14.906], [3.172, 7.298, 14.914], [0.012, 7.29, 14.921], [1.578, 10.025, 14.901], [-0.008, 1.81, 14.898], [0.0, 3.639, 12.551], [1.581, 6.375, 12.559], [3.163, 9.107, 12.556], [1.581, 0.901, 12.556], [3.154, 3.639, 12.55], [1.578, 4.556, 10.214], [3.156, 7.289, 10.214], [0.0, 7.289, 10.214], [3.156, 1.822, 10.214], [0.0, 1.822, 10.214], [-0.0, 5.467, 9.098], [1.578, 8.2, 9.098], [4.734, 2.733, 9.098], [1.578, 2.733, 9.098], [3.156, 5.467, 9.098], [0.0, 3.644, 7.999], [1.578, 6.378, 7.999], [3.156, 9.111, 7.999], [1.578, 0.911, 7.999], [3.156, 3.644, 7.999], [1.583, 4.552, 5.5], [3.161, 7.286, 5.5], [0.005, 7.286, 5.5], [1.583, 10.019, 5.5], [0.005, 1.819, 5.5], [7.091, 8.159, 19.611], [4.684, 6.926, 19.673], [6.814, 5.032, 19.581], [4.456, 3.662, 19.573], [4.894, 10.021, 19.587], [7.247, 11.326, 19.645], [7.156, 9.789, 21.84], [4.812, 8.427, 21.837], [6.941, 6.601, 21.824], [4.563, 5.242, 21.84], [6.637, 3.424, 21.827], [4.287, 2.045, 21.838], [7.047, 8.199, 24.052], [4.68, 6.832, 24.052], [6.784, 5.01, 24.052], [4.416, 3.644, 24.052], [4.942, 10.021, 24.052], [7.31, 11.388, 24.052], [7.178, 9.793, 26.287], [4.811, 8.427, 26.287], [6.915, 6.605, 26.287], [4.548, 5.238, 26.287], [6.652, 3.416, 26.287], [4.285, 2.049, 26.287]]}, "structure_relaxed_by_DFT": {"cell_angstrom": [[4.734, 2.733, 0.0], [-1.578, 8.2, 0.0], [0.0, 0.0, 31.787]], "elements": ["Ti", "Ti", "Ti", "Ti", "Ti", "C", "C", "C", "C", "C", "Ti", "Ti", "Ti", "Ti", "Ti", "Sn", "Sn", "Sn", "Sn", "Sn", "Ti", "Ti", "Ti", "Ti", "Ti", "C", "C", "C", "C", "C", "Ti", "Ti", "Ti", "Ti", "Ti", "Sn", "Sn", "Sn", "Sn", "Sn", "W", "W", "W", "W", "W", "W", "W", "W", "W", "W", "W", "W", "W", "W", "W", "W", "W", "W", "W", "W", "W", "W", "W", "W"], "positions_angstrom": [[-0.025, 3.498, 17.097], [1.546, 6.401, 17.115], [3.215, 9.17, 17.1], [0.023, 9.054, 17.151], [3.087, 3.631, 17.098], [-0.003, 5.425, 15.981], [1.605, 8.204, 15.954], [-1.594, 8.205, 15.946], [1.569, 2.686, 15.935], [3.108, 5.443, 15.941], [1.548, 4.538, 14.856], [3.16, 7.278, 14.869], [0.003, 7.276, 14.861], [1.57, 10.004, 14.852], [-0.015, 1.792, 14.852], [-0.01, 3.632, 12.531], [1.573, 6.37, 12.536], [3.154, 9.099, 12.535], [1.571, 0.895, 12.533], [3.141, 3.633, 12.526], [1.578, 4.556, 10.214], [3.156, 7.289, 10.214], [0.0, 7.289, 10.214], [3.156, 1.822, 10.214], [0.0, 1.822, 10.214], [-0.0, 5.467, 9.098], [1.578, 8.2, 9.098], [4.734, 2.733, 9.098], [1.578, 2.733, 9.098], [3.156, 5.467, 9.098], [0.0, 3.644, 7.999], [1.578, 6.378, 7.999], [3.156, 9.111, 7.999], [1.578, 0.911, 7.999], [3.156, 3.644, 7.999], [1.583, 4.552, 5.5], [3.161, 7.286, 5.5], [0.005, 7.286, 5.5], [1.583, 10.019, 5.5], [0.005, 1.819, 5.5], [7.114, 8.192, 19.543], [4.712, 6.953, 19.589], [6.815, 5.049, 19.519], [4.462, 3.686, 19.506], [4.894, 10.025, 19.53], [7.25, 11.352, 19.582], [7.175, 9.813, 21.76], [4.82, 8.441, 21.76], [6.939, 6.626, 21.74], [4.57, 5.259, 21.758], [6.645, 3.438, 21.743], [4.287, 2.068, 21.764], [7.053, 8.217, 23.976], [4.686, 6.85, 23.976], [6.79, 5.028, 23.976], [4.423, 3.661, 23.976], [4.949, 10.039, 23.976], [7.316, 11.406, 23.976], [7.185, 9.811, 26.212], [4.818, 8.444, 26.212], [6.922, 6.622, 26.212], [4.554, 5.256, 26.212], [6.659, 3.434, 26.212], [4.292, 2.067, 26.212]]}, "notes_on_the_results": {"warnings": ["The ceramic itself would cleave for less than the work of adhesion, at 4.43 J/m²."]}, "run_times": ["search of a film's placings with PET-MAD (64 atoms): 39 s on 16 vCPUs (AMD EPYC).", "r²SCAN+rVV10 relaxation of a slab, 5 runs (24 to 64 atoms): 28 to 88 s each on 16 vCPUs (AMD EPYC, Intel Xeon)."]}